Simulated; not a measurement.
{"formula": "TiRh3", "space_group": "Pm-3m", "property": "core-level shift in X-ray photoemission", "of": {"line": "Rh 3d", "reference": "rhodium, in space group 225"}, "method": {"name": "r²SCAN without spin–orbit coupling, with a core electron lifted to the Fermi level on one atom in a supercell of 32 atoms, and the valence electrons relaxed (ΔSCF). Our own script subtracts the reference crystal's result", "program": "VASP 6.6.1", "known_error": "In our tests on 43 lines of metals it missed the measured shifts by 0.3 eV on average, and Pd's and Pt's in intermetallics were about 0.6 too high."}, "notes": ["A positive shift is a higher binding energy than the reference's. The initial-state part is from the level's depth in the ground state, and the screening part is positive where the hole is screened less well than in the reference. Satellites, vibrations and surfaces are left out.", "The level's depth is from the crystal's own cell, and the screening part from two runs of the supercell with the same settings, with the hole and without. There the hole's atom is a species of its own, and the others may have softer PAW files.", "The reference was calculated at its measured structure."], "caution": "The crystal's structure or ground state is in some doubt; see the notes after the results.", "values": {"binding_energy_from_the_fermi_level_eV": 306.97, "binding_energy_shift_eV": -0.23, "initial_state_part_eV": -0.42, "screening_part_eV": 0.19, "counted_from": "the Fermi level", "reference_counted_from": "the Fermi level"}, "structure": {"cell": {"a": 3.821}, "sites": [["Ti", "1a", 0, 0, 0], ["Rh", "3c", 0, 0.5, 0.5]], "relaxed_in": "r²SCAN", "starting_structure": "a measured one from the Crystallography Open Database"}, "ground_state": {"method": "r²SCAN", "program": "our DFT code", "energy_above_hull_meV_per_atom": 0, "magnetic_order": "none"}, "notes_on_the_results": {"notes": ["The remaining notes are on the crystal's structure and ground state.", "Learned potentials relaxed some other structures of this formula and put them higher, and DFT didn't calculate them, so one may still be lower."]}, "run_times": {"this_property": ["VASP, r²SCAN ground state with its core levels, 2 runs: 19 s (1 atom, 25×25×25 k-mesh) and 35 s (4 atoms, 3,456 k-points) on 16 vCPUs (AMD EPYC).", "VASP, r²SCAN ΔSCF core-level binding energy from a ground state and a core-hole run, 2 runs: 7.0 min (27 atoms, 4×4×4 k-mesh) and 8.3 min (32 atoms, 54 k-points) on 16 vCPUs (AMD EPYC).", "Together these used 4.3 vCPU-hours.", "Its runs, timed or not, include those on its reference."]}}